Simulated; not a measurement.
{"film": "Mo", "face": "Mo(110)", "precursor": "MoH2Cp2", "co_reactants": ["O2", "H2"], "abbreviations": {"CpH": "cyclopentadiene, C5H6", "Cp": "cyclopentadienyl, C5H5"}, "about": "A calculated cycle of thermal atomic layer deposition (ALD), in growth on one face of the film itself, so it says nothing of nucleation on another material. Its values are calculated, and use a measurement only where they say so. The precursor and the process may never have been tried, and volatility wasn't calculated. * marks an adsorbed species, (g) a gas and (s) a solid. Formulas show which atoms are joined, and no multiple bonds.", "caveat": "In rev-vdW-DF2's tests of this slab with Cl, CO and an adatom, a finer k-mesh than the energies' moved an energy of adsorption by up to 0.03 eV (1.5%), a wider cell (where the site was the same) by 0.02 eV (0.8%), and more held layers by 0.02 eV (0.9%), where the percentages are of those energies' mean size. ", "series": ["Thermal ALD on Mo(110) with O2 and then H2, in which the metal's precursor changes", "Thermal ALD on Mo(110) from MoH2Cp2, in which the co-reactant changes", "Thermal ALD from MoH2Cp2 and O2 and then H2, in which the film or its face changes"], "conditions": "MoH2Cp2 at 10 Pa for 2 s, then O2 at 100 Pa for 10 s, then H2 at 100 Pa for 10 s, each followed by 5 s in vacuum.", "method": {"slab": "The slab was cut from the crystal at rev-vdW-DF2's lattice (a = 3.149 Å), and is 6.7 Å thick, with its lowest 50% of atoms held.", "dft": "Plane-wave PAW DFT in our DFT code. Each adsorbed fragment and each step was calculated alone on a slab about 11 to 14 Å wide. Learned potentials proposed poses and paths, and rev-vdW-DF2 gave the structures and the adsorbates' harmonic vibrations. r²SCAN+rVV10, optB88-vdW and RPBE are single points on those. optB88-vdW is close kin to rev-vdW-DF2, so their agreement shows little. RPBE has no dispersion, and can leave a molecule unbound on those structures, which acts as a false barrier to its landing, so its kinetics means little for bulky precursors.", "network": "The steps were listed by rule: the loss of each ligand, the scissions of small fragments, chosen transfers of H and of ligands, and the ways to volatile products. A step outside that list may be faster. A metal complex or silane that any of our cycles doses is taken only in the pose in which it lands, even where a step makes it on the face. Some have a form that is lower by 0.2 to about 2 eV, so such a step can be far too slow. A larger ligand breaks down only by the one or two routes that a rough search with the learned potential PET-MAD found easiest, and takes H in one order. That choice matters: for one Ru precursor, adding other cycles' carbon fragments cut the growth 7 to 600 times, and the precursor's own deposition thousands of times.", "rates": "Harmonic transition-state theory, on the adsorbates' own modes less a saddle's lowest, with those under 50 cm⁻¹ raised to that, and ideal gases with their full entropy. There's no tunnelling, and equivalent paths count once. Diffusion and a molecule's landing in its adsorbed state are assumed to have no barrier. An atom joins or leaves a solid, with no barrier, as a bare adatom. On a flat face a lone one usually lies well above the solid, so the last ligand may leave more easily at a real step or island. A metal atom can also do so with one of the face's O, as at a kink, and in a further run with one halogen. Either can give etching, which may or may not be real. Where DFT's layers of a compound film's own elements, or of Al or Zn, gather into islands, atoms also pass straight between those and the solids, which can speed etching as well as growth, though a step's values are a lone adatom's. Other atoms first have to leave theirs.", "simulation": "Our own mean-field rate equations, with 15 sites a nm² and nothing fitted to measurements, ran from the clean face for up to 100 cycles. Residues can go on building up for thousands, so even a growth that isn't marked as still changing may later fall, or stop. By-products never return, one with a metal, Si or B but no C or H leaves no faster than its vapour pressure in that functional allows (where it isn't also a reactant, and the calculated solids and 100 Pa of O2 can make it up; RPBE's is often many powers of ten above the others', and can give false etching), and the face keeps its structure. In a cycle, residues stay on top and block the face, and a solid that their chemical potentials favour is only noted. The precursor was also run by itself, on the steps that all its cycles on this face share, and once more with its metal's carbides, nitrides, oxides and phosphides free to grow and one atomic layer of the film within reach. Any carbon of its own can also become graphite, with no barrier, in a third such run, and in no other. In those three its own O, and its N except on a nitride, are crowded as its other fragments are. No other solid has a surface of its own, so the model can miss the growth of an oxide that ends a real window. The cycles ended sooner only where they repeated exactly, or were very slow to integrate. Any others are marked as still changing if their deposit varied by over 5% plus 0.005 atoms a nm² in the last 30, unless they swing. A swing's mean can depend on the time steps. Bare foreign adatoms that are under 1e-20 a site name no solid, unless the face also holds islands of them, or bare carbon chains.", "crowding": "A fragment's binding weakens as in DFT's layers of it, or of one with the same two or more atoms other than H, and steeply beyond the densest, which a small cell can make too sharp for a large ligand. Any other, and NH3, is raised by the layer's spreading pressure times its van der Waals footprint, and if it's volatile by at most its binding. Any attraction in DFT's layers is left out, unless single atoms gather into islands. A gas with a calculated vapour pressure counts as volatile above 1e-4 Pa, a sharp switch that can itself start or stop the growth. Only this cycle's own layers lend their curves, so another cycle on this face may crowd the same fragment differently. A molecule that may lie on top of the layer takes almost no room, so one that evaporates slowly can pile up past a layer. A metal complex's saddle is raised as its reactants are, and any other by the mean of its two sides. There are no hydrogen bonds between unlike species, so NH3 and H2O are hindered too much. In 5678 of our rev-vdW-DF2 calculations of a fragment or a saddle in a layer of another, made after this rule was chosen, the mean rise was 0.52 eV, and 0.80 eV by this rule, whose mean error was 0.50 eV (77% of the rises' mean size). 40% of those layers were of O, CO, Cl or F, and 75% on pure metals. A full layer can jam, since a step's products need their whole size in it, which can give a false lack of growth. Growth can be very sensitive to those sizes: making one residue 7% smaller cut one cycle's a hundredfold, and giving fragments that differ only in H their own sizes, in place of one, moved some onsets by over 200 K, in several functionals alike. The model also assumes that H crowds only H, that bare metal atoms crowd only each other, that a co-reactant's own O, N, halogen, Si, B, Al or Zn species crowd only each other (but for O beside a halide or oxide precursor), and that all the rest crowd each other. In DFT's layers those groups do crowd each other. The assumption stands in for a real layer's defects and for reactions on top of it, so the groups' amounts can add up to more than a real face holds. One further run has a single group. Where a layer was calculated in two cells, and its lone fragment binds more strongly in the wider one than in the narrower, that gain is left out, as is any smaller repulsion."}, "checks_against_measurements": ["This model missed our pass mark against published processes (70% of each outcome right, and temperatures within 50 K, better than guessing their median and 75% in order). So did an earlier version, whose cases guided its changes. It ran at its own doses, on flat faces, and is fitted to no case, but wasn't built blind to any. Growth counted, self-limited or not, at any temperature that the paper tried, unless one foreign solid stayed favoured. The figures are rev-vdW-DF2's. Its new cases are too few for a pass. Of 6 processes that grew the metal, it grew it in 3, but all of those are just old cases with one more dose. In 6 that grew an oxide or a nitride, it grew no metal, but nothing else either. For 7 precursors, its temperatures of decomposition were a mean 219 K from the published ones (42% of the absolute temperature; +162 K with its sign), or 120 K (23%; +40 K) if their carbon can become graphite, against 85 K for guessing their median. Many of the published ones are only upper bounds, and one is disputed. On the old cases, which are no test of the changes, it grew the metal in 19 of the 24 that did (RPBE in 4, and rev-vdW-DF2 in 2 if every adsorbate crowds every other), and wrongly in 3 of the 11 that didn't. It was off by 78 K (16%; +58 K) in 18 lowest reported temperatures of growth, against 47 K for guessing, and by 267 K (50%; +255 K) in 8 of decomposition, or 126 K (24%; +37 K) with graphite, against 86 K. Temperatures outside 50 to 650 °C count as those ends, and without graphite 9 of the 15 precursors didn't decompose below 650 °C. Most of the processes that grew the metal burn the ligands of Ru, Rh or Ir, and none confirms the model's growth from a chloride, or of a silicide or an aluminide.", "Against the tabulated enthalpies of 26 whole reactions of 12 precursors (halides, carbonyls and RuO₄), for each molecule of precursor, the mean absolute error was 1.57 eV (47% of the mean size) in rev-vdW-DF2, 1.59 (47%) in r²SCAN+rVV10, 1.94 (57%) in optB88-vdW and 1.76 (52%) in RPBE. Every one was too far uphill in every method, so the methods' spread doesn't show this error. VASP repeated three of them in all but RPBE, and was a further 0.05 to 0.36 eV uphill (2% to 13% of the error). In rev-vdW-DF2, 93 differences between them of over 0.3 eV (5.1 on average) were 15% off, and 95% had the right sign. So rev-vdW-DF2 missed our pass mark (0.5 eV and 15%). For 3 that burn two precursors' ligands, the mean absolute error was 5.53 eV (8.9% of the mean size) in rev-vdW-DF2, 4.46 (7.1%) in r²SCAN+rVV10, 5.67 (9.1%) in optB88-vdW and 4.88 (7.8%) in RPBE. So rev-vdW-DF2 missed our pass mark (the same).", "Against 15 barriers of small molecules on Ru, Rh, Ir and NiAl, derived from measurements (three are those of functionals that match molecular beams, one of them RPBE), the mean absolute error was 0.41 eV (46% of the mean size) in rev-vdW-DF2, 0.50 (55%) in r²SCAN+rVV10, 0.35 (39%) in optB88-vdW and 0.16 (18%) in RPBE. On average rev-vdW-DF2 put the 7 from the gas 0.56 eV (77%) too low, the 5 splittings on the surface 0.29 eV (31%) too low and the 3 recombinations 0.28 eV (22%) too high. In rev-vdW-DF2, 29 differences between them of over 0.2 eV (0.87 on average) were 58% off, and 86% had the right sign. So rev-vdW-DF2 missed our pass mark (0.2 eV and 25%, with differences under 50% off and 85% right in sign). RPBE met it. Trends between faces are barely tested. No measured case had a halogen, a precursor or a large ligand, or was on Mo or a silicide.", "Against 9 binding energies of H, O and small molecules on Ru, Rh and Ir, derived from measurements, the mean absolute error was 0.33 eV (29% of the mean size) in rev-vdW-DF2, 0.49 (43%) in r²SCAN+rVV10, 0.33 (29%) in optB88-vdW and 0.29 (25%) in RPBE. In rev-vdW-DF2, all of them were too strong. RPBE's error is mostly that of NH₃ and two alkanes, which it binds too weakly or not at all. In rev-vdW-DF2, 7 differences between them of over 0.2 eV (0.61 on average) were 25% off, and 100% had the right sign. So rev-vdW-DF2 missed our pass mark (0.2 eV and 25%, with differences under 50% off and 85% right in sign). Trends between faces are barely tested. No measured case had a halogen, a precursor or a large ligand, or was on Mo or a compound."], "this_network": {"fragments": 85, "steps": {"with a saddle": 147, "with no saddle on their lowest proposed path": 1, "with an estimated top": 7}, "layers": 12}, "how_steps_are_given": "Each functional's list is the reaction energy and the barrier (electronic, in eV), and log10 of the rate constant per second at 200, 300 and 400 °C. All are for the bare face, and count from reactants that lie apart, so crowding changes them. A rate is the constant times each reactant's coverage, and a landing's is for one site at its dose's pressure. The bonds and the prefactor are rev-vdW-DF2's, and the prefactor goes with the electronic barrier at 300 °C. The lists of fastest steps rank only scissions, chosen transfers and desorption, and not additions or most other reverse steps, which may be faster.", "cycle": {"simulation": "rev-vdW-DF2's at 400 °C", "outcome": "self-limited growth", "its last cycle's balance for each Mo atom, to two figures, without traces but with side reactions, which an endless supply of gas can make huge": "MoH2Cp2(g) + 10 O2(g) → Mo(s) + 9.6 CO2(g) + 0.33 CO(g) + 5.2 H2(g) + 0.75 H2O(g)", "route": "One closed route along that cycle's net flows, for one unit of Mo. Others run beside it, so its net reaction needn't be the balance. On balance this route takes up no H2.", "net": {"reaction": "MoH2Cp2(g) + 10 O2(g) → Mo(s) + 10 CO2(g) + 6 H2(g)", "electronic energy, and free energy at 200, 300 and 400 °C with each gas at 1 bar, in eV": {"rev-vdW-DF2": [-40.46, -43.71, -44.26, -44.83], "r²SCAN+rVV10": [-39.61, -42.85, -43.41, -43.98], "optB88-vdW": [-40.76, -44.01, -44.56, -45.13], "RPBE": [-40.15, -43.39, -43.94, -44.52]}, "agreement": "The functionals agree on the sign at 300 °C, where they differ by up to 1.15 eV, or 3% of its mean size.", "by_other_methods": {"about": "Enthalpy at 298 K, partly from measurement. The gases and the solid's free atoms are in each method, in Gaussians, with rev-vdW-DF2's vibrations. The atoms condense by their elements' measured enthalpies of sublimation (CRC Handbook, 2000), and a compound forms from its elements in rev-vdW-DF2. It has no spin–orbit coupling, whose lowering of a heavy atom would put deposition further downhill. No rate or simulation uses it. Against the tabulated enthalpies of 12 reductions of gaseous halides and oxides by H₂, the mean absolute error was 0.46 eV (20% of the mean size) in ωB97M-V, 0.55 (23%) in ωB97M(2) and 0.35 (15%) in CCSD(T). So ωB97M-V missed our pass mark (0.5 eV and 15%). On the 26 reactions by which the slabs' methods were checked, the mean absolute error was 0.72 eV (21% of the mean size) in ωB97M-V, 0.85 (25%) in ωB97M(2) and 0.32 (9.4%) in CCSD(T). On the 3 that burn ligands, the mean absolute error was 1.68 eV (2.7% of the mean size) in ωB97M-V, 1.68 (2.7%) in ωB97M(2) and 0.32 (2.1%) in CCSD(T) (on the 1 that gave a value). No scored case had Rh or Ir.", "enthalpy_at_25_°C_eV": {"CCSD(T)": -43.29, "ωB97M-V": -42.78, "ωB97M(2)": -42.6}}}, "doses": [{"dose": "MoH2Cp2", "sum": "MoH2Cp2(g) → Mo(s) + 6 H2(g) + 5 C2*", "steps": [{"step": "MoH2Cp2(g) → MoH2Cp2*", "rev-vdW-DF2": [-4.62, 0.0, 3.7, 3.7, 3.7], "r²SCAN+rVV10": [-5.03, 0.0, 3.7, 3.7, 3.7], "optB88-vdW": [-4.42, 0.0, 3.7, 3.7, 3.7], "RPBE": [-2.34, 0.0, 3.7, 3.7, 3.7]}, {"step": "MoH2Cp2* → MoHCp2* + H*, with no saddle by assumption", "note": "Many starts of MoH2Cp2* fell apart as they relaxed on the learned potential PET-MAD, so the simulation lets it split and rejoin with no saddle, beside any path that has one. DFT didn't test that.", "reaction_energy_eV": {"rev-vdW-DF2": -0.2, "r²SCAN+rVV10": -0.22, "optB88-vdW": -0.19, "RPBE": -0.21}}, {"step": "MoHCp2* → MoCp2* + H*", "rev-vdW-DF2": [-0.12, 0.1, 12.2, 12.3, 12.4], "r²SCAN+rVV10": [-0.17, 0.11, 12.1, 12.2, 12.3], "optB88-vdW": [-0.11, 0.11, 12.1, 12.2, 12.4], "RPBE": [-0.11, 0.12, 11.9, 12.1, 12.2], "bonds_at_the_saddle": "Mo–H 2.58 Å", "log10_prefactor": 13.2}, {"step": "MoCp2* → Mo(Cp)* + (Cp)*", "rev-vdW-DF2": [-0.1, 0.43, 8.1, 9.0, 9.7], "r²SCAN+rVV10": [-0.09, 0.48, 7.5, 8.6, 9.3], "optB88-vdW": [-0.06, 0.29, 9.6, 10.3, 10.8], "RPBE": [0.15, 0.16, 11.0, 11.4, 11.8], "bonds_at_the_saddle": "Mo–C 3.42 Å", "log10_prefactor": 12.8}, {"step": "Mo(Cp)* → Mo* + (Cp)*", "rev-vdW-DF2": [-0.03, 0.15, 11.0, 11.3, 11.5], "r²SCAN+rVV10": [-0.05, 0.18, 10.7, 11.1, 11.3], "optB88-vdW": [-0.07, 0.11, 11.4, 11.7, 11.9], "RPBE": [-0.12, 0.11, 11.4, 11.6, 11.8], "bonds_at_the_saddle": "Mo–C 3.27 Å", "log10_prefactor": 12.6}, {"step": "(Cp)* → CHCHCHCHCH*", "times": "2", "rev-vdW-DF2": [-0.53, 0.63, 6.7, 7.8, 8.6], "r²SCAN+rVV10": [-0.61, 0.65, 6.6, 7.7, 8.5], "optB88-vdW": [-0.52, 0.66, 6.4, 7.6, 8.4], "RPBE": [-0.46, 0.69, 6.2, 7.4, 8.2], "bonds_at_the_saddle": "C–C 2.00 Å", "log10_prefactor": 13.4}, {"step": "CHCHCHCHCH* → CHCHCCHCH* + H*", "times": "2", "rev-vdW-DF2": [-0.44, 0.43, 10.5, 11.0, 11.4], "r²SCAN+rVV10": [-0.53, 0.4, 10.7, 11.2, 11.6], "optB88-vdW": [-0.42, 0.48, 9.9, 10.5, 11.0], "RPBE": [-0.38, 0.49, 9.8, 10.5, 10.9], "bonds_at_the_saddle": "C–H 1.54 Å", "log10_prefactor": 14.8}, {"step": "CHCHCCHCH* → CHCHCCH* + CH*", "times": "2", "rev-vdW-DF2": [-0.7, 0.56, 7.8, 8.7, 9.4], "r²SCAN+rVV10": [-0.83, 0.51, 8.3, 9.2, 9.8], "optB88-vdW": [-0.64, 0.67, 6.5, 7.7, 8.6], "RPBE": [-0.72, 0.61, 7.2, 8.2, 9.0], "bonds_at_the_saddle": "C–C 1.90 Å", "log10_prefactor": 13.6}, {"step": "CHCHCCH* → C2H2* + CHC*", "times": "2", "rev-vdW-DF2": [-0.95, 0.41, 8.9, 9.6, 10.1], "r²SCAN+rVV10": [-1.09, 0.4, 9.0, 9.7, 10.2], "optB88-vdW": [-0.95, 0.46, 8.4, 9.2, 9.8], "RPBE": [-0.97, 0.46, 8.4, 9.2, 9.8], "bonds_at_the_saddle": "C–C 1.85 Å", "log10_prefactor": 13.2}, {"step": "C2H2* → CHC* + H*", "times": "2", "rev-vdW-DF2": [-0.03, 1.07, 3.5, 5.3, 6.5], "r²SCAN+rVV10": [-0.08, 1.12, 3.0, 4.8, 6.1], "optB88-vdW": [-0.01, 1.1, 3.2, 5.0, 6.3], "RPBE": [0.01, 1.12, 3.0, 4.9, 6.2], "bonds_at_the_saddle": "C–H 1.69 Å", "log10_prefactor": 14.7}, {"step": "CHC* → C2* + H*", "times": "4", "rev-vdW-DF2": [-0.15, 1.0, 3.8, 5.5, 6.6], "r²SCAN+rVV10": [-0.21, 1.02, 3.6, 5.3, 6.5], "optB88-vdW": [-0.14, 1.05, 3.3, 5.1, 6.3], "RPBE": [-0.1, 1.05, 3.3, 5.0, 6.3], "bonds_at_the_saddle": "C–H 1.39 Å", "log10_prefactor": 14.3}, {"step": "CH* → C* + H*", "times": "2", "rev-vdW-DF2": [-0.01, 1.11, 2.3, 4.2, 5.5], "r²SCAN+rVV10": [-0.03, 1.18, 1.5, 3.5, 4.9], "optB88-vdW": [0.04, 1.17, 1.6, 3.6, 5.0], "RPBE": [0.16, 1.24, 0.9, 3.0, 4.5], "bonds_at_the_saddle": "C–H 1.53 Å", "log10_prefactor": 13.9}, {"step": "2 C* → C2*", "rev-vdW-DF2": [-0.13, 1.65, -4.3, -1.3, 0.9], "r²SCAN+rVV10": [-0.1, 1.72, -5.0, -1.9, 0.4], "optB88-vdW": [-0.21, 1.57, -3.5, -0.6, 1.4], "RPBE": [-0.35, 1.39, -1.5, 1.1, 2.8], "bonds_at_the_saddle": "C–C 2.06 Å", "log10_prefactor": 13.2}, {"step": "2 H* → H2*, with no saddle by assumption", "times": "6", "note": "Many starts of H2* fell apart as they relaxed on the learned potential PET-MAD, so the simulation lets it split and rejoin with no saddle, beside any path that has one. DFT didn't test that.", "reaction_energy_eV": {"rev-vdW-DF2": 1.01, "r²SCAN+rVV10": 1.13, "optB88-vdW": 0.99, "RPBE": 0.95}}, {"step": "H2* → H2(g)", "times": "6", "rev-vdW-DF2": [0.4, 0.4, 10.5, 11.1, 11.6], "r²SCAN+rVV10": [0.49, 0.49, 9.5, 10.3, 10.9], "optB88-vdW": [0.35, 0.35, 11.0, 11.6, 11.9], "RPBE": [0.21, 0.21, 12.6, 12.8, 13.0], "log10_prefactor": 14.7}, {"step": "Mo* → Mo(s)", "reaction_energy_eV": {"rev-vdW-DF2": -1.12, "r²SCAN+rVV10": -1.18, "optB88-vdW": -1.03, "RPBE": -0.99}}]}, {"dose": "O2", "sum": "10 O2(g) + 5 C2* → 10 CO2(g)", "steps": [{"step": "O2(g) → O2*", "times": "10", "rev-vdW-DF2": [-1.65, 0.0, 5.2, 5.1, 5.1], "r²SCAN+rVV10": [-1.42, 0.0, 5.2, 5.1, 5.1], "optB88-vdW": [-1.7, 0.0, 5.2, 5.1, 5.1], "RPBE": [-1.24, 0.0, 5.2, 5.1, 5.1]}, {"step": "O2* → 2 O*, with no saddle by assumption", "times": "10", "note": "Many starts of O2* fell apart as they relaxed on the learned potential PET-MAD, so the simulation lets it split and rejoin with no saddle, beside any path that has one. DFT didn't test that.", "reaction_energy_eV": {"rev-vdW-DF2": -6.85, "r²SCAN+rVV10": -7.38, "optB88-vdW": -6.89, "RPBE": -6.29}}, {"step": "C2* + O* → CCO*", "times": "5", "rev-vdW-DF2": [2.17, 2.7, -15.2, -10.2, -6.7], "r²SCAN+rVV10": [2.36, 2.87, -17.0, -11.7, -8.0], "optB88-vdW": [2.22, 2.74, -15.7, -10.6, -7.0], "RPBE": [1.98, 2.7, -15.2, -10.2, -6.7], "bonds_at_the_saddle": "C–O 1.58 Å", "log10_prefactor": 13.5}, {"step": "CCO* → CO* + C*", "times": "5", "rev-vdW-DF2": [-0.3, 0.84, 4.9, 6.4, 7.5], "r²SCAN+rVV10": [-0.37, 0.89, 4.4, 6.1, 7.2], "optB88-vdW": [-0.3, 0.79, 5.4, 6.9, 7.9], "RPBE": [-0.23, 0.64, 7.0, 8.2, 9.1], "bonds_at_the_saddle": "C–C 1.78 Å", "log10_prefactor": 13.9}, {"step": "C* + O* → CO*", "times": "5", "rev-vdW-DF2": [1.73, 2.56, -13.8, -9.0, -5.7], "r²SCAN+rVV10": [1.88, 2.79, -16.1, -11.0, -7.4], "optB88-vdW": [1.71, 2.54, -13.5, -8.8, -5.5], "RPBE": [1.4, 2.42, -12.3, -7.8, -4.7], "bonds_at_the_saddle": "C–O 1.88 Å", "log10_prefactor": 13.5}, {"step": "CO* + O* → CO2*", "times": "10", "rev-vdW-DF2": [1.47, 1.74, -5.9, -2.7, -0.4], "r²SCAN+rVV10": [1.56, 1.86, -7.2, -3.8, -1.3], "optB88-vdW": [1.51, 1.76, -6.1, -2.8, -0.5], "RPBE": [1.58, 1.77, -6.2, -2.9, -0.6], "bonds_at_the_saddle": "C–O 1.66 Å", "log10_prefactor": 12.6}, {"step": "CO2* → CO2(g)", "times": "10", "rev-vdW-DF2": [1.55, 1.55, 0.1, 3.0, 5.0], "r²SCAN+rVV10": [1.77, 1.77, -2.2, 1.0, 3.3], "optB88-vdW": [1.54, 1.54, 0.2, 3.1, 5.1], "RPBE": [0.58, 0.58, 10.5, 11.6, 12.3], "log10_prefactor": 16.7}]}]}, "competing_reactions": {"fastest_steps_of_each_reactant_and_ligand": {"MoH2Cp2*": [{"step": "MoH2Cp2* → MoHCp2* + H*, with no saddle by assumption", "values": "as above"}, {"step": "MoH2Cp2* → MoHCp2* + H*", "rev-vdW-DF2": [-0.2, 0.12, 12.1, 12.3, 12.5], "r²SCAN+rVV10": [-0.22, 0.15, 11.9, 12.1, 12.3], "optB88-vdW": [-0.19, 0.13, 12.0, 12.2, 12.4], "RPBE": [-0.21, 0.16, 11.8, 12.0, 12.2], "bonds_at_the_saddle": "Mo–H 2.42 Å", "log10_prefactor": 13.4}, {"step": "MoH2Cp2* → MoH2(Cp)* + (Cp)*", "rev-vdW-DF2": [-0.31, 0.31, 9.9, 10.6, 11.0], "r²SCAN+rVV10": [-0.38, 0.3, 10.0, 10.6, 11.0], "optB88-vdW": [-0.39, 0.27, 10.4, 10.9, 11.3], "RPBE": [-0.68, 0.18, 11.3, 11.7, 12.0], "bonds_at_the_saddle": "Mo–C 3.00 Å", "log10_prefactor": 13.3}, {"step": "MoH2Cp2* → MoH2Cp2(g)", "rev-vdW-DF2": [4.62, 4.62, -32.6, -23.8, -17.7], "r²SCAN+rVV10": [5.03, 5.03, -36.9, -27.4, -20.7], "optB88-vdW": [4.42, 4.42, -30.4, -22.0, -16.2], "RPBE": [2.34, 2.34, -8.3, -3.8, -0.7], "log10_prefactor": 16.8}], "O2*": [{"step": "O2* → 2 O*", "rev-vdW-DF2": [-6.85, 0.08, 11.6, 11.7, 11.8], "r²SCAN+rVV10": [-7.38, 0.05, 11.9, 12.0, 12.1], "optB88-vdW": [-6.89, 0.08, 11.6, 11.8, 11.9], "RPBE": [-6.29, 0.14, 11.0, 11.2, 11.4], "bonds_at_the_saddle": "O–O 1.30 Å", "log10_prefactor": 12.4}, {"step": "O2* → O2(g)", "rev-vdW-DF2": [1.65, 1.65, -1.2, 1.7, 3.7], "r²SCAN+rVV10": [1.42, 1.42, 1.2, 3.7, 5.4], "optB88-vdW": [1.7, 1.7, -1.8, 1.2, 3.3], "RPBE": [1.24, 1.24, 3.1, 5.3, 6.8], "log10_prefactor": 16.2}], "H2*": [{"step": "H2* → 2 H*", "rev-vdW-DF2": [-1.01, 0.07, 12.9, 12.9, 13.0], "r²SCAN+rVV10": [-1.13, 0.05, 13.0, 13.1, 13.1], "optB88-vdW": [-0.99, 0.09, 12.7, 12.8, 12.8], "RPBE": [-0.95, 0.07, 12.9, 12.9, 12.9], "bonds_at_the_saddle": "H–H 1.02 Å", "log10_prefactor": 13.5}, {"step": "H2* → H2(g)", "values": "as above"}], "(Cp)*": [{"step": "(Cp)* → CHCHCHCHCH*", "values": "as above"}, {"step": "(Cp)* → cyclo[CCHCHCHCH]* + H*", "rev-vdW-DF2": [-0.31, 0.75, 6.2, 7.3, 8.2], "r²SCAN+rVV10": [-0.41, 0.75, 6.2, 7.4, 8.2], "optB88-vdW": [-0.29, 0.8, 5.7, 6.9, 7.8], "RPBE": [-0.27, 0.78, 5.9, 7.1, 8.0], "bonds_at_the_saddle": "C–H 1.51 Å", "log10_prefactor": 14.0}, {"step": "(Cp)* + O* → cyclo[CCHCHCHCH]* + OH*", "rev-vdW-DF2": [0.81, 1.51, -2.2, 0.4, 2.3], "r²SCAN+rVV10": [0.76, 1.51, -2.2, 0.4, 2.3], "optB88-vdW": [0.82, 1.55, -2.6, 0.1, 2.0], "RPBE": [0.83, 1.5, -2.1, 0.5, 2.4], "bonds_at_the_saddle": "C–H 1.58 Å, H–O 1.16 Å", "log10_prefactor": 13.7}]}, "the_precursor_alone": {"about": "One dose and purge of the precursor on the clean face at 400 °C, in rev-vdW-DF2's simulation.", "gases_given_off_less_taken_up_per_nm2": {"H2(g)": 8.6, "MoH2Cp2(g)": -1.5, "C2H2(g)": 0.011, "CpH(g)": 0.0056}, "left_on_each_nm2": {"C2*": 6.4, "C*": 0.84, "CCHCHCC*": 0.23}, "one_of_its_routes": "MoH2Cp2(g) → Mo(s) + 6 H2(g) + 5 C2*", "steps": [{"step": "MoH2Cp2(g) → MoH2Cp2*", "values": "as above"}, {"step": "MoH2Cp2* → MoHCp2* + H*, with no saddle by assumption", "values": "as above"}, {"step": "MoHCp2* → MoCp2* + H*", "values": "as above"}, {"step": "MoCp2* → Mo(Cp)* + (Cp)*", "values": "as above"}, {"step": "Mo(Cp)* → Mo* + (Cp)*", "values": "as above"}, {"step": "(Cp)* → CHCHCHCHCH*", "times": "2", "values": "as above"}, {"step": "CHCHCHCHCH* → CHCHCCHCH* + H*", "times": "2", "values": "as above"}, {"step": "CHCHCCHCH* → CHCHCCH* + CH*", "times": "2", "values": "as above"}, {"step": "CHCHCCH* → C2H2* + CHC*", "times": "2", "values": "as above"}, {"step": "C2H2* → CHC* + H*", "times": "2", "values": "as above"}, {"step": "CHC* → C2* + H*", "times": "4", "values": "as above"}, {"step": "CH* → C* + H*", "times": "2", "values": "as above"}, {"step": "2 C* → C2*", "values": "as above"}, {"step": "2 H* → H2*, with no saddle by assumption", "times": "6", "values": "as above"}, {"step": "H2* → H2(g)", "times": "6", "values": "as above"}, {"step": "Mo* → Mo(s)", "values": "as above"}]}, "by_thermodynamics": {"about": "Each reactant's most favourable overall reaction by itself or with the film, whatever its rate, among the calculated solids and this network's gases, by rev-vdW-DF2's free energy at 300 °C.", "MoH2Cp2": {"reaction": "19 Mo(s) + MoH2Cp2(g) → 10 Mo2C(s) + 6 H2(g)", "electronic energy, and free energy at 200, 300 and 400 °C with each gas at 1 bar, in eV": {"rev-vdW-DF2": [-7.08, -11.15, -11.71, -12.3], "r²SCAN+rVV10": [-6.01, -10.07, -10.64, -11.23], "optB88-vdW": [-6.64, -10.7, -11.27, -11.86], "RPBE": [-4.25, -8.32, -8.88, -9.47]}, "agreement": "The functionals agree on the sign at 300 °C, where they differ by up to 2.83 eV, or 27% of its mean size."}, "O2": {"reaction": "Mo(s) + O2(g) → MoO2(s)", "electronic energy, and free energy at 200, 300 and 400 °C with each gas at 1 bar, in eV": {"rev-vdW-DF2": [-6.27, -5.32, -5.13, -4.94], "r²SCAN+rVV10": [-6.48, -5.53, -5.34, -5.15], "optB88-vdW": [-6.56, -5.61, -5.42, -5.23], "RPBE": [-5.19, -4.23, -4.04, -3.86]}, "agreement": "The functionals agree on the sign at 300 °C, where they differ by up to 1.38 eV, or 28% of its mean size."}, "H2": "none"}, "decomposition_in_the_gas": {"method": "Single points in Gaussian bases in our DFT code, on PBE0-D3(BJ) structures, for the single steps that a search with the learned potential OrbMol-v2 found likeliest. Saddles have transition-state theory's rates, and bonds that break without one a ceiling, from rejoining at every collision. The rates are for 10 Pa of the vapour in 100 Pa of N2, and are forward ones alone, so less is lost where the products rejoin. Surfaces, chains and routes of several steps aren't counted, and can be far faster. Against 5 measured rates of silanes' and aluminium alkyls' eliminations at high pressure, the rates were off by a mean factor of 18.1 in ωB97M-V, 19.8 in PBE0-D3(BJ) and 86.0 in r²SCAN-D4. As free-energy barriers, in ωB97M-V, 8 differences between them of over 0.2 eV (0.68 on average) were 29% off, and 100% had the right sign. So ωB97M-V missed our pass mark (tenfold, with differences under 50% off and 85% right in sign). No transition metal's rate was checked, nor the slowing at low pressure. These rates aren't in the simulation.", "MoH2Cp2": {"fastest_at_400_°C": "MoH2Cp2 → MoCp2 + H2", "doubts": ["Some of these results are doubtful; see the notes after them."], "log10 of a ceiling on the calculated channels' forward rate per second at 200, 300 and 400 °C": {"ωB97M-V": [-1.3, 1.6, 3.7], "PBE0-D3(BJ)": [-1.9, 1.2, 3.3], "r²SCAN-D4": [-2.4, 0.8, 3.0], "ωB97M(2)": [-4.0, -0.6, 1.8]}, "notes_on_the_results": {"doubts": ["The fastest channel, MoH2Cp2 → MoCp2 + H2, needs a change of spin, so its real rate may be lower by many powers of ten.", "CCSD(T)'s barrier of MoH2Cp2 → MoCp2 + H2 isn't given, as its restricted orbitals can't hold opposed spins."]}}, "O2": {"fastest_at_400_°C": "O2 → 2 O", "log10 of a ceiling on the calculated channels' forward rate per second at 200, 300 and 400 °C": {"ωB97M-V": [-48.3, -38.7, -32.0], "PBE0-D3(BJ)": [-49.1, -39.4, -32.5], "r²SCAN-D4": [-51.4, -41.2, -34.1], "ωB97M(2)": [-47.9, -38.4, -31.7], "CCSD(T)": [-45.8, -36.6, -30.2]}}, "H2": {"fastest_at_400_°C": "H2 → 2 H", "log10 of a ceiling on the calculated channels' forward rate per second at 200, 300 and 400 °C": {"ωB97M-V": [-39.8, -31.6, -25.8], "PBE0-D3(BJ)": [-38.0, -30.1, -24.5], "r²SCAN-D4": [-39.4, -31.3, -25.6], "ωB97M(2)": [-39.8, -31.6, -25.8], "CCSD(T)": [-40.2, -31.9, -26.1]}}}}, "simulated_growth": {"about": "Simulated every 25 °C. Growth is the metal's atoms a nm² in the last cycle, and counts from 0.15. It's unlimited, as in chemical vapour deposition, if it's over 30 or if a dose of the precursor by itself still deposits over a quarter as much after 200 to 1,900 s of it, on the shared steps, which lack any traps or routes that this cycle's add. That deposit may then still be changing, by tenfold or more. What one reactant deposits otherwise is named at about that share, and etching is a net loss of the metal. Such rates assume an endless supply of gas. Self-limited growth needn't be saturated, since the cycle may clear the residues that stop a reactant by itself. A window is where growth is self-limited, the metal's share of the deposit is within 9 at.% of the film's, the precursor doesn't go on depositing with its residues, and no foreign solid is named. One is named only if it's favoured at the end of every dose (in unlimited growth, of the precursor's), among the elements and the incomplete set of compounds, nearly all binary, that were calculated. The face also has to hold over one atom a nm² of each of its foreign elements, even if only in whole ligands, so a solid may be favoured within a window too. Of several, the one that gains most for each of its atoms is named, though another may be more stable. Where the cycles swing, and no solid passes that test in all of them, one that passes it in over half of them is named. All four functionals put every checked deposition from a halide, a carbonyl or RuO4 too far uphill, by about half of its enthalpy's mean size, so a lack of growth, or etching, may be false even where they agree.", "doubt": "As the precursor lands, a ligand already lets go of much of its hold on the metal, so its binding includes that, and its first barriers aren't those of the whole molecule. Whether a search finds such a form is partly chance, and can make similar precursors' binding differ by over 2 eV. The precursor's carbon has no sink in the model's main runs, so any that stays shuts the face, and limits the growth by assumption. A lack of deposition by the precursor alone, or a window's upper end, is therefore no sign that it's stable. In the other limit, if its carbon can also become graphite with no barrier, which may be too easy, the precursor alone first goes on depositing at 75 °C in rev-vdW-DF2. Only bare C atoms and chains become graphite, so any other fragments can jam the face, and delay that by over 100 K. At 125 °C in r²SCAN+rVV10 the cycles don't settle, but swing, and their mean is given. Such swings need the model's uniform layer, and may not be real. Near or below the simulated amounts of O*, DFT's layers rebuild the face or react, so their saturation is unsure, and a real face may go on reacting. Whether rev-vdW-DF2 has a window rests on which adsorbates are assumed to crowd each other.", "rev-vdW-DF2": {"outcomes": {"50 to 175 °C": "no growth of Mo, with solid MoO2 favoured", "200 to 350 °C": "self-limited growth, with solid MoO2 favoured", "375 to 650 °C": "self-limited growth"}, "°C": [100, 150, 200, 250, 300, 350, 400], "Mo in a cycle": [0, 0, 1.7, 1.6, 1.6, 1.5, 1.5], "Mo from the precursor alone, with no sink for its carbon": [0, 0, 0, 0, 0, 0, 0], "Mo from the precursor alone, if its residues can form solids, and its carbon graphite, with no barrier": [0.98, 12, 17, 18, 100, 930, 130000], "C left in broken ligands by its first dose": [17, 16, 16, 16, 15, 15, 15], "at_175_°C_where_the_cycles_give_no_growth": {"left_on_each_nm2": {"O*": 16, "H*": 2.8, "MoO(Cp)*": 2.5}, "most_limiting_step": "The face is still slowly filling with C, of which the doses remove less than they bring."}}, "r²SCAN+rVV10": {"outcomes": {"50 to 75 °C": "no growth of Mo, with solid MoO2 favoured", "100 to 125 °C": "self-limited growth, with solid MoO2 favoured", "150 to 200 °C": "no growth of Mo, with solid MoO2 favoured", "225 to 400 °C": "self-limited growth, with solid MoO2 favoured", "425 to 650 °C": "self-limited growth"}, "°C": [100, 150, 200, 250, 300, 350, 400], "Mo in a cycle": [0.29, 0, 0, 1.7, 1.6, 1.5, 1.5], "Mo from the precursor alone, with no sink for its carbon": [0, 0, 0, 0, 0, 0, 0], "Mo from the precursor alone, if its residues can form solids, and its carbon graphite, with no barrier": [0.37, 4.4, 26, 17, 61, 510, 130000], "earlier_cycles_that_did_grow_where_the_last_doesn't,_if_ten_or_more": {"200 °C": 16}, "where_the_layer_swings_from_cycle_to_cycle_so_that_the_last_ones'_mean_is_given": "125 °C", "C left in broken ligands by its first dose": [17, 17, 16, 16, 16, 15, 15], "at_75_°C_where_the_cycles_give_no_growth": {"left_on_each_nm2": {"O*": 16, "H*": 14, "CHCHC*": 2.3, "CHCHO*": 2.3}}}, "optB88-vdW": {"outcomes": {"50 to 175 °C": "no growth of Mo, with solid MoO2 favoured", "200 to 375 °C": "self-limited growth, with solid MoO2 favoured", "400 to 650 °C": "self-limited growth"}, "°C": [100, 150, 200, 250, 300, 350, 400], "Mo in a cycle": [0, 0, 1.6, 1.6, 1.6, 1.5, 1.5], "Mo from the precursor alone, with no sink for its carbon": [0, 0, 0, 0, 0, 0, 0], "Mo from the precursor alone, if its residues can form solids, and its carbon graphite, with no barrier": [0.056, 0, 16, 14, 26, 180, 1400], "C left in broken ligands by its first dose": [17, 16, 16, 16, 16, 15, 15], "at_175_°C_where_the_cycles_give_no_growth": {"left_on_each_nm2": {"O*": 16, "MoO(Cp)*": 2.4, "H*": 0.8}}}, "RPBE": {"outcomes": {"50 to 150 °C": "no growth of Mo, with solid Mo4O11 favoured", "175 to 275 °C": "self-limited growth, with solid Mo4O11 favoured", "300 to 650 °C": "self-limited growth"}, "°C": [100, 150, 200, 250, 300, 350, 400], "Mo in a cycle": [0, 0, 1.4, 1.3, 1.3, 1.3, 1.2], "Mo from the precursor alone, with no sink for its carbon": [0, 0, 0, 0, 0, 0, 0], "Mo from the precursor alone, if its residues can form solids, and its carbon graphite, with no barrier": [0.16, 6.5, 11, 120, 1600, 17000, 130000], "still_changing_in_the_last_cycle": "100 to 175 °C", "earlier_cycles_that_did_grow_where_the_last_doesn't,_if_ten_or_more": {"75 °C": 26, "100 °C": 48, "125 °C": 98, "150 °C": 68}, "C left in broken ligands by its first dose": [14, 14, 13, 13, 13, 12, 12], "at_150_°C_where_the_cycles_give_no_growth": {"left_on_each_nm2": {"O*": 14, "MoO(Cp)*": 2.4, "H*": 0.063}, "most_limiting_step": "The face is still slowly filling with C, of which the doses remove less than they bring."}}, "rev-vdW-DF2, if every adsorbate crowds every other": {"50 to 275 °C": "no growth of Mo, with solid C favoured", "300 to 650 °C": "no growth of Mo, with solid MoO2 favoured"}}, "one_simulated_cycle": {"about": "Cycle 3 of rev-vdW-DF2's simulation at 400 °C, on each nm². Only the largest amounts are given.", "doses": [{"dose": "MoH2Cp2", "gases_given_off_less_taken_up": {"H2(g)": 8.7, "MoH2Cp2(g)": -1.5, "CO(g)": 0.031, "C2H2(g)": 0.013, "CpH(g)": 0.0058}, "left_after_its_purge": {"O*": 14, "C2*": 6.4, "C*": 0.84, "CCHCHCC*": 0.22}}, {"dose": "O2", "gases_given_off_less_taken_up": {"O2(g)": -15, "CO2(g)": 14, "CO(g)": 0.46, "H2(g)": 0.22}, "left_after_its_purge": {"O*": 15}}, {"dose": "H2", "gases_given_off_less_taken_up": {"H2(g)": -1.1, "H2O(g)": 1.1}, "left_after_its_purge": {"O*": 14}}]}, "simulated_window_up_to_400_°C": {"rev-vdW-DF2": "375 to 400 °C", "r²SCAN+rVV10": "none", "optB88-vdW": "400 °C", "RPBE": "300 to 400 °C", "agreement": "The functionals disagree on whether there is one.", "rev-vdW-DF2, if every adsorbate crowds every other": "none", "what the precursor's own deposition leaves of each window if its carbon can also become graphite with no barrier": {"rev-vdW-DF2": "none", "optB88-vdW": "none", "RPBE": "none"}, "caveat": "Within rev-vdW-DF2's window, a long dose of the precursor by itself favours solid C. It might go on decomposing on that solid, which the model can't show, so a real window may end far lower.", "solids_within_a_cycle": "At 400 °C rev-vdW-DF2 favours solid C after MoH2Cp2, by 1.32 eV an atom; and MoO2 after O2, by 1.51 eV an atom; and MoO2 after H2, by 0.09 eV an atom. The model keeps such atoms on top, for another dose to remove, so a real film may be less pure, or that solid.", "self-limited growth, without the window's other conditions": {"rev-vdW-DF2": "200 to 400 °C", "r²SCAN+rVV10": "100 to 125 and 225 to 400 °C", "optB88-vdW": "200 to 400 °C", "RPBE": "175 to 400 °C"}}}